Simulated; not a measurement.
{"formula": "SrLaAgSe2S", "space_group": "Cmcm", "property": "lattice thermal conductivity", "of": {"temperature_K": 300}, "method": {"name": "harmonic phonons by finite displacements in r²SCAN+rVV10", "program": "Our DFT code for the forces and phonopy 4.13 for the interpolation, with our own scripts for the force constants and sums", "known_error": "In our tests of r²SCAN, 11 of 136 crystals with a measured structure had an imaginary mode, and in 7 crystals whose lowest mode was at 20i to 73i cm⁻¹, VASP's lay within 9 cm⁻¹ of it."}, "notes": ["Wavevectors q are in the reciprocal axes of the conventional cell. After ≡ comes the shortest equivalent one.", "The remaining notes are on the crystal's structure and ground state.", "r²SCAN+rVV10 puts Cu's and Ag's filled d levels too high, so such a compound's gap is typically 0.6 to 1.1 eV too narrow, and can close."], "caution": "Some of these results are doubtful; see the notes after them.", "structure": {"cell": {"a": 4.251, "b": 13.63, "c": 10.77}, "sites": [["Ag", "4c", 0, 0.4772, 0.25], ["Sr", "4c", 0, 0.7426, 0.25], ["La", "4a", 0, 0, 0], ["Se", "8f", 0, 0.352, 0.065], ["S", "4c", 0, 0.0852, 0.25]], "relaxed_in": "r²SCAN+rVV10", "starting_structure": "a calculated one from the Open Quantum Materials Database"}, "values": {"conductivity_W_per_m_K": null}, "ground_state": {"method": "r²SCAN+rVV10", "program": "our DFT code", "energy_above_hull_meV_per_atom": 26, "magnetic_order": "none"}, "notes_on_the_results": {"notes": ["No conductivity was calculated, since the Boltzmann equation needs every phonon to be real.", "There are imaginary modes at 1 of the 6 wavevectors that were calculated. The lowest calculated mode is 8i cm⁻¹ at the zone-boundary point q = (1, 0, 0) ≡ (0, 1, 0). It has 35% of its kinetic energy on Se, 33% on Sr and 25% on La. Sr moves furthest. So the crystal would probably distort at 0 K, unless zero-point motion prevents it. Heat can make such a structure stable, which harmonic phonons can't show."]}, "run_times": {"this_property": ["Our DFT code, r²SCAN+rVV10 single point (12 atoms, 96 k-points): 26 s on 4 vCPUs (AMD EPYC).", "Our DFT code, r²SCAN+rVV10 single point, 55 runs: from 14 s (12 atoms, 96 k-points) to 42 s (24 atoms, 48 k-points) on 16 vCPUs (AMD EPYC), summing to 26 min.", "Our DFT code, r²SCAN DFPT permittivity and Born charges with their ground state (12 atoms, 81 k-points, further k-points of its own for the field's response): 35 s on 16 vCPUs (AMD EPYC).", "phonopy, phonon spectrum and thermal properties from given force constants (12 atoms): 3 s on 4 vCPUs (AMD EPYC).", "phonopy, phonon density of states from given force constants (12 atoms): 2 s on 4 vCPUs (AMD EPYC).", "Together these used 7.1 vCPU-hours."]}}